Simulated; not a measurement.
{"formula": "Ag2Al2SeS3", "space_group": "C2", "property": "point defect", "of": {"defect": "Si on Al's site"}, "method": {"name": "r²SCAN supercell at one k-point, searched from several starting structures in PBEsol, corrected for its size, and set against HSE06's band edges", "program": "VASP 6.6.1, with our DFT code for the band edges and the permittivity, and pydefect 0.10.1 for the correction", "known_error": "Twenty donors' levels were 0.15 eV from measured ones on average, but the seven deeper than 0.1 eV were 0.4 off and the worst 1.4; formation energies were 0.5 eV off for Schottky and Frenkel pairs, nearly all in halides, and a like calculation of neutral oxygen vacancies was 0.8 eV off."}, "notes": ["Charges from +1 to −1 were calculated, in a supercell of 48 atoms whose images lie 10.5 Å apart. There, at one mean-value k-point, away from Γ, VASP relaxed ten defect structures with PBEsol, and then, with r²SCAN, the best at each charge that the defect held. A relaxation stops, often at its first step in the second functional, once it is predicted to gain under 4 meV more in the first or 8 meV in the second, and that gain is counted. One that runs out of steps may have up to 50 meV left. The size correction (after Kumagai and Oba) uses a static permittivity of 7.7 to 8.0 by axis.", "The remaining notes are on the crystal's structure and ground state.", "r²SCAN puts Cu's and Ag's filled d levels too high, so such a compound's gap is typically 0.6 to 1.1 eV too narrow, and can close."], "caution": "Some of these results are doubtful; see the notes after them.", "structure": {"cell": {"a": 11.923, "b": 5.751, "c": 5.847, "beta": 118.53}, "sites": [["Ag", "4c", 0.1339, 0, 0.871], ["Al", "4c", 0.127, 0.5177, 0.3822], ["Se", "2a", 0, 0.2957, 0], ["S", "2b", 0, 0.7198, 0.5], ["S", "4c", 0.2508, 0.267, 0.7026]], "relaxed_in": "r²SCAN", "starting_structure": "a calculated one from the Open Quantum Materials Database"}, "values": {"host_band_gap_eV": 2.91, "stable_charges": null, "transition_levels": [{"charges": "+1/0", "above_valence_band_eV": null, "below_conduction_band_eV": null}, {"charges": "0/-1", "above_valence_band_eV": null, "below_conduction_band_eV": null}], "formation_energy_with_fermi_level_at_valence_band_top_eV": {"+1": -0.88, "0": null, "-1": 4.35}, "formation_energy_with_fermi_level_in_mid_gap_eV": 0.58, "growth_for_these_energies": {"favours_the_defect": "most", "chemical_potentials_from_elements_at_0_K_eV": {"Si": -0.51, "Al": -1.89}, "in_equilibrium_with": ["elemental Ag", "solid AgAlSe₂ from the Materials Project", "solid SiS₂ from the Materials Project"]}, "unpaired_electrons": {"+1": 0, "0": 1, "-1": 0}}, "ground_state": {"method": "r²SCAN", "program": "our DFT code", "energy_above_hull_meV_per_atom": 3, "magnetic_order": "none"}, "notes_on_the_results": {"notes": ["Aligned by the mean electrostatic potential, HSE06's valence-band top lies 0.52 eV below r²SCAN's, and its conduction-band bottom 0.11 eV above r²SCAN's, whose gap is 2.29 eV with the supercell's settings. Unless it is said below, a deep level stays put while those edges move, so its depth changes by that edge's shift.", "The charges' crossing (+1/−1) lies 2.61 eV above the valence-band top.", "At a charge of +1, it has 3 S at 2.16 Å and 1 Se at 2.29 Å, where Al had 3 S at 2.26 Å and 1 Se at 2.38 Å. At a charge of −1, it has 2 S at 2.28 Å, 1 Se at 2.45 Å and 1 Ag at 2.73 Å, where Al had 3 S at 2.26 Å and 1 Se at 2.38 Å (of which 1 S is now 3.76 Å away), and lies 1.6 Å off the site. At a charge of 0 the defect has the localised electron. 28% of its orbital is on one Si, with 40% in all on three S and 8% on one Se nearby. The Si's 3 bonds to S, of 2.16 Å, lengthen by between 0.12 and 0.17 Å, and its bond to Se, of 2.29 Å, lengthens by 0.11 Å.", "These energies put the crystal 3 meV per atom above its competing phases of other formulas, which is within the functional's error, so it is taken as level with them, which narrows the chemical potentials' range or fixes them.", "The following capture's numbers are only for information, and aren't settled, since the energy of one of its two charges isn't. At a charge of 0 the defect can capture a hole from the valence-band top, which frees 2.55 eV. The atoms then move, by 4.1 amu^½ Å in mass-weighted distance, and give 0.77 eV to phonons, so the emission peaks at 1.79 eV. Of that relaxation, 0.11 eV is the correction for the cell's size, mostly for the ions' polarisation beyond it. The motion and its forces are only those within the cell. By the forces that set off that motion, the phonons' mean energy is 35 meV, and so the Huang–Rhys factor is 22. That makes the band 0.38 eV wide at half its height in the cold, and 0.50 eV at 300 K. The two states' parabolas cross 1.0 eV up, which is the classical barrier to capture without light. Any error in HSE06's gap passes into these energies.", "At a charge of 0 the electron is loosely trapped. In our tests such ones came out up to 1.1 eV deeper than in HSE06, so that charge's energy and levels aren't settled.", "These numbers aren't settled, and are only for information. The charges that came out stable are +1, 0 and −1. With the Fermi level at the valence-band top, the formation energy came out at 1.68 eV at a charge of 0. A localised carrier's energy is from an orbital of the distorted cell without it, and moves with its band edge from r²SCAN to HSE06. Counted from the valence-band top, the runs put the level (+1/0) at 2.56 eV and the level (0/−1) at 2.67 eV.", "With the Fermi level less than 0.88 eV above the valence-band top its energy is below zero, so it would form until it had pushed the Fermi level back.", "Only the nearest neighbours are listed, so longer bonds may be left out. HSE06 often makes so wide a gap too narrow, by a few tenths of an eV or, in the widest, by over 2 eV, so levels may lie further from one edge or both than is given, and one just inside the true gap may be missed. The edges' error also passes into the formation energies of charged states, and of those with a shallow or localised carrier."]}, "run_times": {"this_property": ["Our DFT code, r²SCAN single point (8 atoms, 60 k-points): 9 s on 4 vCPUs (AMD EPYC).", "Our DFT code, HSE06 single point with band energies (8 atoms, 60 k-points, bands at 3 k-points): 57 s on 16 vCPUs (AMD EPYC).", "Our DFT code, r²SCAN single point with band energies (8 atoms, 5×5×5 k-mesh, bands at 4 k-points): 13 s on 4 vCPUs (AMD EPYC).", "Our DFT code, r²SCAN DFPT Γ-point phonons, permittivity and Born charges with their ground state (8 atoms, 96 k-points, further k-points of its own for the field's response): 37 s on 16 vCPUs (AMD EPYC).", "pydefect, finite-size charge corrections, 15 runs: 2 to 3 s each on 4 vCPUs (AMD EPYC), summing to 37 s.", "Its runs, timed or not, include those on the perfect crystal, and any on an element, but not those behind its hull of competing phases."]}}